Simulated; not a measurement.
{"formula": "NdNiGa4", "space_group": "Cmcm", "property": "plasma frequency and Fermi velocity", "method": {"name": "r²SCAN", "program": "Our DFT code and BoltzTraP2 26.3.1", "known_error": "In our tests on 28 metals, its plasma frequencies missed the measured ones by 13% in the median and were mostly too high, most of all in the magnets Fe and FeSn, at 1.7 and 2.6 times the measured."}, "notes": ["BoltzTraP2 interpolated the bands from 2978 irreducible k-points. The sums over the Fermi surface are at 300 K, without spin–orbit coupling. The plasma frequency is Drude's, unscreened. All electrons are taken to have one mean free path λ, which isn't calculated. Correlations that make electrons heavier are left out.", "The remaining notes are on the crystal's structure and ground state.", "Nd is calculated as trivalent, with its 4f electrons held in the core, so their moment and levels are left out. Its PAW file is pslibrary's, regenerated with an added f projector that was set by agreement with VASP."], "values": {"plasma_frequency_eV": 4.6, "rms_fermi_velocity_1e5_m_per_s": 6.56, "resistivity_times_mean_free_path_1e-16_ohm_m2": 16.6, "lowest_plasma_frequency_eV": 3.48, "highest_plasma_frequency_eV": 5.25, "resistivity_times_mean_free_path_along_best_axis_1e-16_ohm_m2": 13.1, "resistivity_times_mean_free_path_along_worst_axis_1e-16_ohm_m2": 27.5}, "structure": {"cell": {"a": 4.128, "b": 15.602, "c": 6.547}, "sites": [["Nd", "4c", 0, 0.3857, 0.25], ["Ni", "4c", 0, 0.7236, 0.25], ["Ga", "4a", 0, 0, 0], ["Ga", "4c", 0, 0.5756, 0.25], ["Ga", "8f", 0, 0.1901, 0.0534]], "relaxed_in": "r²SCAN", "starting_structure": "a calculated one from the Materials Project"}, "ground_state": {"method": "r²SCAN", "program": "our DFT code", "energy_above_hull_meV_per_atom": 30, "magnetic_order_without_4f_moments": "none"}, "notes_on_the_results": {"notes": ["The plasma frequency is 5.25 eV along a, 4.87 along c and 3.48 along b, with a root mean square of 4.60. On their own k-mesh, these sums have 0.33 states per eV and atom at the Fermi level.", "The resistivity times λ is 13.1 × 10⁻¹⁶ Ω m² along a, 14.8 along c and 27.5 along b, with a harmonic mean of 16.6."]}, "run_times": {"this_property": ["Our DFT code, r²SCAN single point with band energies, 10 runs (12 atoms, 240 k-points): from 12 s (bands at 80 k-points) to 61 s (bands at 1,489 k-points) on 16 vCPUs (AMD EPYC), summing to 4.5 min.", "BoltzTraP2, band interpolation and Boltzmann transport, 5 runs (12 atoms, 6 bands): from 4 s (80 irreducible k-points) to 42 s (2,978 irreducible k-points) on 4 vCPUs (AMD EPYC), summing to 67 s.", "Together these used 77 vCPU-minutes."]}}